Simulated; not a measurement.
{"material": "amorphous Si₃N₄", "defect": "C in place of Si", "method": "These results are calculated by density functional theory, in the hybrid HSE06 unless a key names another functional. The film is modelled by 6 periodic cells, with no surface, which were chosen from 32 for a low energy, a wide gap and few dangling bonds. First learned NEP potentials quenched them from the melt at about 20 K/ps and a chosen density, with springs against gas molecules, and the learned PET-MAD-S 1.6 annealed those. r²SCAN then aged each by keeping whichever of over 100 local disturbances lowered it, and r²SCAN+rVV10 relaxed it to zero stress. Plain r²SCAN then relaxed its atoms once more. Each site is a random Si atom of a cell. The film only relaxes about the defect, and isn't melted or annealed with it, so an impurity that was there during growth may be bonded otherwise. Our plane-wave PAW DFT code relaxed each charge at fixed volume and spin, first in r²SCAN (500 eV) from distorted starts and from the neighbouring charges' structures, and then in HSE06 (450 eV) from the best of those, at Γ. Spin–orbit coupling and zero-point motion are left out. Charged cells have Kumagai and Oba's correction, and vertical levels that of Gake et al., both in our own code, with the film's dielectric constants from perturbation theory in r²SCAN, at Γ in one to three of its cells.", "known_error": "In our tests, mostly on vacancies, H and main-group guests in oxides and nitrides, a site's thermodynamic level in HSE06 moved by 0.05 eV in VASP at the same structures (root mean square), by 0.2 in a cell four times as large, and by 0.2 with 60% more starts, which moved a mean of six sites by 0.1. Most hardly moved, and a few by 1 eV or more. Those starts moved HSE06's vertical levels by 0.4 eV, and formation energies in both HSE06 and r²SCAN by 0.2, apart from two sites in Si₃N₄. Where we compared them, HSE06's gaps of such cells lay from about 1.5 eV under measured ones (SiO₂ and AlN) to about 1 over (Nb₂O₅), so whether a level near an edge is in a real film's gap isn't settled.", "check_against_measurements": "We found no measured level of an identified defect in an amorphous nitride. In HSE06, eleven vertical levels in amorphous oxides were 0.9 eV from measured absorption, photoemission and detrapping energies (root mean square), which misses our bar of 0.6, though an absorption also has the attraction that these leave out. The error in a change was 1.2 eV, against 2.1 for predicting none. HSE06's thermodynamic levels in two silicate glasses failed against redox potentials in melts: under 80% of pairs were in order, and changes were worse than predicting none. A melt compensates each charge and these cells don't, and the errors follow the defect's charge, by about 1 eV for each unit.", "definitions": "A level is the Fermi level at which two relaxed charges are equal in energy, whatever barrier lies between them. A vertical level keeps the atoms of its first charge, and has no attraction between electron and hole. Each method's edges are its own highest filled and lowest empty levels of the same cell with nothing added. They can be tail states, and they and the film's own traps can lie on the miscoordinated atoms that a fast quench leaves. U is the level at which a charge gains an electron less that at which it loses one. It is given only at sites where every carrier is on or beside the defect, and the spin on the C changes in both steps with no bond between anions made or broken, so its mean needn't be the difference of the mean levels. A carrier counts as spread if under about half of it lies in a sphere of 15 atoms' volume. So small a cell can't hold a shallow, hydrogen-like state. A state with no unpaired electron is spin-restricted. Each method has its own state of each charge, which is the lowest that it found, except that one with a spread carrier has to be 0.7 eV lower to count, and one with a carrier trapped elsewhere 0.5 eV. Charges that weren't tried can be lower, as the film itself can trap further carriers. A bond is any contact within 0.45 Å of the covalent radii's sum that no third atom bridges at over 80°. Formation energies have the Fermi level at the method's own valence edge, and exchange atoms with graphite and Si. They leave out what the glass itself gained, where undoing the defect shows a gain. If the C held all the change, its formal valence would be the charge plus 4. An atom's spin or share is that in its Voronoi cell.", "charges_tried": ["+1", "0", "−1", "−2"], "site": "5 of 6", "place_angstrom": [5.9, 2.08, 3.99], "bonds_of_the_Si_that_was_there_in_r2scan": "N at 1.66, N at 1.71, N at 1.73, N at 1.74 Å", "the_host_cells_atoms_by_number_of_bonds_in_r2scan": {"N": {"3": 62, "4": 2}, "Si": {"4": 46, "5": 2}}, "structure_before_relaxing_made_from_the_r2scan_host": {"lattice_angstrom": [[10.525, -0.231, 0.111], [-0.231, 10.888, -0.115], [0.111, -0.115, 10.634]], "positions_angstrom": {"N1": [6.14, 2.13, 5.63], "N2": [4.15, 8.65, 9.41], "N3": [0.0, 9.87, 6.11], "N4": [9.1, 1.1, 1.69], "N5": [2.66, 4.14, 2.03], "N6": [0.7, 3.73, 5.88], "N7": [0.6, 5.98, 2.21], "N8": [2.1, 9.37, 7.78], "N9": [10.3, 8.04, 4.06], "N10": [5.44, 8.87, 4.57], "N11": [0.12, 5.37, 7.87], "N12": [2.52, 6.54, 8.42], "N13": [10.25, 6.74, 10.46], "N14": [2.95, 8.1, 3.12], "N15": [2.86, 10.4, 5.28], "N16": [4.92, 2.4, 8.09], "N17": [0.61, 7.28, 6.35], "N18": [9.26, -0.08, 9.71], "N19": [9.66, 2.34, 9.97], "N20": [4.09, 3.38, 10.2], "N21": [3.01, 10.22, 1.38], "N22": [3.93, 6.18, 0.25], "N23": [1.98, 7.76, 0.43], "N24": [7.97, 9.68, 3.12], "N25": [8.22, 8.2, 5.68], "N26": [0.35, 0.19, 3.72], "N27": [6.12, 10.61, 1.55], "N28": [1.26, 1.12, 6.49], "N29": [5.15, 4.62, 6.05], "N30": [10.47, 2.83, 3.38], "N31": [7.03, 5.16, 3.85], "N32": [1.1, 1.26, 0.99], "N33": [8.49, 5.02, 9.68], "N34": [3.44, 2.35, 5.84], "N35": [2.41, 1.85, 3.49], "N36": [1.78, 5.57, 4.56], "N37": [8.13, 8.81, 0.47], "N38": [6.83, 9.54, 8.66], "N39": [6.42, 5.4, 0.99], "N40": [5.69, 7.95, 1.97], "N41": [5.95, 7.3, 7.39], "N42": [8.55, 3.98, 1.61], "N43": [3.24, 7.78, 5.89], "N44": [8.38, 3.35, 5.62], "N45": [6.32, 7.19, 10.03], "N46": [8.67, 6.76, 2.26], "N47": [4.72, 10.14, 7.23], "N48": [7.15, 2.58, 10.06], "N49": [4.84, 0.74, 3.73], "N50": [4.03, 1.66, 1.36], "N51": [7.44, 1.88, 3.26], "N52": [3.21, 0.65, 9.47], "N53": [7.64, 5.71, 6.67], "N54": [7.04, 10.66, 5.75], "N55": [5.97, 4.81, 8.76], "N56": [2.23, 3.36, 8.13], "N57": [9.67, 5.49, 4.77], "N58": [7.55, 1.21, 7.78], "N59": [4.93, 3.42, 3.47], "N60": [4.44, 6.27, 3.86], "N61": [1.66, 4.91, 10.36], "N62": [8.75, 7.65, 8.43], "N63": [0.15, 9.09, 1.59], "N64": [9.34, 1.27, 5.51], "Si65": [6.0, 5.54, 7.22], "Si66": [1.6, 10.38, 6.49], "Si67": [8.34, 9.19, 9.41], "Si68": [9.95, 9.41, 3.14], "Si69": [3.11, 4.68, 0.42], "Si70": [2.07, 8.8, 1.75], "Si71": [3.39, 1.04, 4.69], "Si72": [2.76, 0.76, 0.57], "Si73": [5.68, 3.25, 9.38], "Si74": [6.94, 5.61, 9.91], "Si75": [6.44, 10.62, 7.35], "Si76": [1.4, 4.75, 3.05], "Si77": [4.68, 0.23, 2.08], "Si78": [8.56, 3.54, 10.53], "Si79": [7.62, 5.35, 2.2], "Si80": [7.73, 0.42, 2.46], "Si81": [8.31, 1.43, 9.26], "Si82": [0.03, 0.45, 5.46], "Si83": [3.52, 10.02, 8.53], "Si84": [10.05, 1.04, 0.24], "Si85": [0.92, 6.4, 0.55], "Si86": [4.72, 7.88, 3.34], "Si87": [3.43, 2.38, 8.95], "Si88": [5.4, 6.75, 0.8], "Si89": [7.67, 7.37, 7.05], "Si90": [4.92, 2.91, 6.47], "Si91": [7.75, 1.63, 6.09], "Si92": [7.14, 9.31, 4.81], "Si93": [3.21, 7.25, 9.87], "Si94": [9.61, 6.15, 8.97], "Si95": [9.91, 2.84, 5.18], "Si96": [3.59, 2.8, 2.58], "Si97": [9.41, 7.81, 1.01], "Si98": [4.15, 9.3, 5.74], "Si99": [8.1, 4.95, 5.23], "Si100": [0.47, 5.53, 5.91], "Si101": [5.34, 4.91, 4.3], "Si102": [8.87, 2.61, 2.54], "Si103": [2.08, 7.7, 7.17], "Si104": [0.91, 1.52, 2.78], "Si105": [9.96, 6.51, 3.39], "Si106": [2.89, 6.87, 4.43], "Si107": [6.92, 9.07, 1.65], "Si108": [1.61, 4.97, 8.63], "Si109": [10.02, 8.13, 5.72], "Si110": [5.72, 8.21, 8.82], "Si111": [1.89, 2.71, 6.55], "C112": [5.9, 2.08, 3.99]}}, "gap_in_hse06_ev": 4.1, "gap_in_r2scan_ev": 3.12, "levels": [{"charges": "+1/0", "above_valence_edge_in_hse06_ev": 0.3, "below_conduction_edge_in_hse06_ev": 3.81, "above_valence_edge_in_r2scan_ev": -0.11, "notes_on_hse06": ["Here the spin changes on the atoms beside the C, and hardly on the C itself."]}, {"charges": "0/−1", "above_valence_edge_in_hse06_ev": 2.72, "below_conduction_edge_in_hse06_ev": 1.39, "above_valence_edge_in_r2scan_ev": 2.03, "notes_on_hse06": ["Here a carrier lies mainly on the film's atoms beyond the defect's first neighbours at charge −1, in a trap that the film has anyway or that the defect made."]}, {"charges": "−1/−2", "above_valence_edge_in_hse06_ev": 3.16, "below_conduction_edge_in_hse06_ev": 0.94, "above_valence_edge_in_r2scan_ev": 2.32, "notes_on_hse06": ["Here a carrier lies mainly on the film's atoms beyond the defect's first neighbours at charge −1, in a trap that the film has anyway or that the defect made."]}], "vertical_levels": [{"from_charge": "+1", "to_charge": "0", "above_valence_edge_in_hse06_ev": 1.07, "below_conduction_edge_in_hse06_ev": 3.03}], "states_in_hse06": [{"charge": "+1", "unpaired_electrons": 1, "carriers": "on or beside the defect", "lowest_of_the_charges_tried_at_fermi_levels": "below 0.30 eV", "formation_energy_in_r2scan_ev": 4.59, "correction_included_in_hse06_ev": 0.12, "bonds_of_the_added_C": "N at 1.47, N at 1.49, N at 1.49, N at 1.49 Å", "atoms_with_most_spin": [{"atom": "N1", "spin": 0.64, "from_the_added_atom_angstrom": 1.5, "bonds": "C at 1.47, Si at 1.79, Si at 1.84 Å"}, {"atom": "N54", "spin": 0.11, "from_the_added_atom_angstrom": 3.2, "bonds": "Si at 1.68, Si at 1.73, Si at 1.85 Å"}], "other_minima": [{"uncorrected_energy_over_this_in_hse06_ev": 0.35, "unpaired_electrons": 1}], "unpaired_electrons_tried_in_either_method": [1], "starts": {"HSE06": 4, "r²SCAN": 12}, "largest_force_ev_per_angstrom": 0.026, "relaxed_positions_of_atoms_that_moved_over_0.15_angstrom": {"N1": [6.1, 2.1, 5.39], "N49": [4.92, 0.93, 3.76], "N51": [7.16, 1.88, 3.27], "N59": [5.06, 3.28, 3.52], "Si102": [8.72, 2.63, 2.61]}}, {"charge": "0", "unpaired_electrons": 0, "lowest_of_the_charges_tried_at_fermi_levels": "above 0.30 eV and below 2.72 eV", "formation_energy_in_r2scan_ev": 4.48, "bonds_of_the_added_C": "N at 1.42, N at 1.51, N at 1.52, N at 1.52 Å", "unpaired_electrons_tried_in_either_method": [0], "starts": {"HSE06": 1, "r²SCAN": 7}, "largest_force_ev_per_angstrom": 0.034, "relaxed_positions_of_atoms_that_moved_over_0.15_angstrom": {"N1": [6.08, 2.11, 5.41], "N4": [8.97, 1.14, 1.79], "N49": [4.91, 0.91, 3.74], "N51": [7.17, 1.87, 3.3], "N59": [5.04, 3.28, 3.54], "Si102": [8.71, 2.63, 2.65]}}, {"charge": "−1", "unpaired_electrons": 1, "carriers": "some trapped elsewhere in the film", "lowest_of_the_charges_tried_at_fermi_levels": "above 2.72 eV and below 3.16 eV", "formation_energy_in_r2scan_ev": 6.52, "correction_included_in_hse06_ev": 0.3, "bonds_of_the_added_C": "N at 1.42, N at 1.50, N at 1.51, N at 1.52 Å", "atoms_with_most_spin": [{"atom": "Si76", "spin": 0.57, "from_the_added_atom_angstrom": 5.1, "bonds": "N at 1.75, N at 1.78, N at 1.79 Å"}], "unpaired_electrons_tried_in_either_method": [1], "starts": {"HSE06": 2, "r²SCAN": 13}, "largest_force_ev_per_angstrom": 0.016, "relaxed_positions_of_atoms_that_moved_over_0.15_angstrom": {"N1": [6.04, 2.08, 5.42], "N4": [8.84, 1.08, 1.68], "N5": [2.93, 4.26, 2.05], "N30": [10.14, 2.56, 3.43], "N36": [1.85, 5.68, 4.67], "N49": [4.85, 0.91, 3.73], "N51": [7.11, 1.82, 3.3], "N59": [5.04, 3.26, 3.54], "N64": [9.31, 1.26, 5.68], "Si76": [1.62, 4.81, 3.12], "Si80": [7.54, 0.39, 2.51], "Si84": [9.9, 1.03, 0.3], "Si102": [8.63, 2.54, 2.62]}}, {"charge": "−2", "unpaired_electrons": 0, "carriers": "on or beside the defect", "lowest_of_the_charges_tried_at_fermi_levels": "above 3.16 eV", "formation_energy_in_r2scan_ev": 8.83, "correction_included_in_hse06_ev": 0.9, "bonds_of_the_added_C": "N at 1.33, N at 1.33, Si at 1.89 Å", "unpaired_electrons_tried_in_either_method": [0, 2], "starts": {"HSE06": 1, "r²SCAN": 20}, "largest_force_ev_per_angstrom": 0.027, "relaxed_positions_of_atoms_that_moved_over_0.15_angstrom": {"N1": [5.86, 1.81, 5.46], "N4": [8.95, 1.08, 1.7], "N27": [6.19, 10.62, 1.25], "N29": [5.31, 4.53, 6.01], "N34": [3.32, 2.53, 5.92], "N49": [5.64, 0.52, 3.47], "N51": [7.86, 1.74, 3.73], "N64": [9.4, 1.36, 5.83], "Si71": [3.31, 1.2, 4.84], "Si77": [4.82, 0.19, 1.95], "Si80": [7.44, 0.49, 2.68], "Si91": [7.67, 1.59, 5.57], "C112": [5.16, 1.23, 4.48]}}]}